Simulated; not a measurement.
{"formula": "GaCr5S8", "space_group": "Cm", "property": "band gap", "method": {"name": "HSE06, without phonons or spin–orbit coupling", "program": "dft", "known_error": "In our tests on 44 magnetic insulators of 3d metals, HSE06 missed the measured gap, mostly an edge of absorption, by 0.7 eV on average, and was usually too wide."}, "notes": ["The least direct gap is taken within one spin.", "HSE06 can open a false gap in a magnetic chalcogenide, pnictide or intermetallic compound of V, Cr, Fe, Co or Ni that is really a metal, or make a real gap far too wide: in one of our tests three times the measured one.", "Coordinates of k are in the reciprocal axes of the conventional cell.", "The remaining notes are on the crystal's structure and ground state.", "r²SCAN can choose the wrong magnetic order, or give one to a crystal that really has none."], "caution": "The crystal's structure or ground state is in some doubt; see the notes after the results.", "values": {"band_gap_eV": 1.98, "gap_type": "between opposite spins", "valence_top_at": "Γ", "conduction_bottom_at": "zone-boundary point k = (0.5, 0.5, −0.5)", "least_direct_gap_eV": 2.22, "least_direct_gap_at": "Γ"}, "structure": {"cell": {"a": 17.942, "b": 3.461, "c": 8.553, "beta": 105.23}, "sites": [["Ga", "2a", 0, 0, 0], ["Cr", "2a", 0.1194, 0, 0.4373], ["Cr", "2a", 0.1629, 0, 0.793], ["Cr", "2a", 0.455, 0, 0.4566], ["Cr", "2a", 0.7523, 0, 0.12], ["Cr", "2a", 0.8043, 0, 0.4829], ["S", "2a", 0.0339, 0, 0.6059], ["S", "2a", 0.2219, 0, 0.3024], ["S", "2a", 0.2874, 0, 0.9673], ["S", "2a", 0.3752, 0, 0.6387], ["S", "2a", 0.5442, 0, 0.2832], ["S", "2a", 0.6254, 0, 0.947], ["S", "2a", 0.6985, 0, 0.6174], ["S", "2a", 0.8823, 0, 0.2986]], "relaxed_in": "r²SCAN", "starting_structure": "a guess, made by putting other elements into another crystal's structure, and relaxing or resizing it with learned potentials"}, "ground_state": {"method": "r²SCAN", "program": "dft", "energy_above_hull_meV_per_atom": 65, "band_gap_eV": 1.17, "magnetic_order": "ferrimagnetic"}, "notes_on_the_results": {"notes": ["The valence top is in the minority spin, and the conduction bottom in the other.", "The remaining notes are on the crystal's structure and ground state.", "The crystal's relaxation moved far from the starting structure.", "The crystal's relaxation began in space group C2/m with 14 atoms in the primitive cell, and didn't keep that symmetry.", "The crystal lies 65 meV per atom above another structure of this formula, one built by analogy with a form of CuGaCr₄S₈, in space group F-43m."]}, "run_times": {"this_property": ["HSE06 single point with band energies (14 atoms, 36 k-points, bands at 7 k-points, spin-polarised): 96 s on 16 vCPUs (AMD EPYC)."]}}